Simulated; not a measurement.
{"formula": "Zr2FeAu", "space_group": "P4/mmm", "property": "magnetic ordering temperature, exchange couplings and magnons", "method": {"name": "r²SCAN linear response, with a classical Monte Carlo", "program": "The DFT code and UppASD 6.0.2"}, "notes": ["The spins are turned slightly, with all the electrons free to relax, and the energy is mapped on E = −Σ J e·e over pairs of unit vectors, so a positive J favours parallel spins.", "The Curie–Weiss temperature is much rougher than an ordering temperature, and can have the wrong sign where couplings compete.", "A coupling's neighbours are the number of such pairs that an atom of its first site has, on average.", "The values leave out spin–orbit coupling.", "The remaining notes are on the crystal's structure and ground state.", "r²SCAN puts the magnetic metals Cr, Fe and Co too low in energy beside many of their compounds, so one that has been made can seem unstable, most of all where that element is among its competing phases.", "r²SCAN can give a metal moments that are too large, or that the real one lacks, and can choose the wrong order."], "caution": "Some of these results are doubtful; see the notes after them.", "structure": {"cell": {"a": 3.289, "c": 6.801}, "sites": [["Zr", "2g", 0, 0, 0.2279], ["Fe", "1c", 0.5, 0.5, 0], ["Au", "1d", 0.5, 0.5, 0.5]], "relaxed_in": "r²SCAN", "starting_structure": "a calculated one from the Alexandria database"}, "values": {"neel_temperature_K": 674, "mean_field_temperature_K": 974, "curie_weiss_temperature_K": 861, "model_keeps_the_order": true, "magnon_bandwidth_meV": 389, "mean_spins_by_hirshfeld_partitioning_μB": {"Fe": 1.92}, "chief_couplings": [{"pair": "Fe–Fe", "distance_Å": 3.29, "neighbours": 4, "spins": "parallel", "J_meV": 45.4}, {"pair": "Fe–Fe", "distance_Å": 4.65, "neighbours": 4, "spins": "parallel", "J_meV": 9.1}, {"pair": "Fe–Fe", "distance_Å": 6.58, "neighbours": 4, "spins": "parallel", "J_meV": 5.9}, {"pair": "Fe–Fe", "distance_Å": 6.8, "neighbours": 2, "spins": "opposed", "J_meV": -4.4}]}, "ground_state": {"method": "r²SCAN", "program": "dft", "energy_above_hull_meV_per_atom": 74, "magnetic_order": "antiferromagnetic"}, "notes_on_the_results": {"notes": ["In this calculation it is a metal. The moment on Zr (0.55 μB) counts as induced, and not as a spin. Induced moments are by Hirshfeld's partitioning. The spins of Fe are given the atoms' own moments, by Hirshfeld's partitioning, since the DFT code's figure for the moment that turns with each is much smaller, or of the other sign. The magnons depend on that choice, and are rough.", "All of one atom's couplings add up to: Fe +252 meV. In such a sum each counts as positive where it favours this order. The model fades them out between 12 and 24 Å, and each sum is of the faded ones, though the chief couplings are given whole. In the model, parallel spins lie 15 meV per spin above this order, with the structure held.", "In the model this order is stable against every small turn, so no spiral, canting or other order lies lower.", "The magnons are from linear spin-wave theory without anisotropy, and long waves travel at 25 km/s in the fastest direction and 19 in the slowest. But the long waves depend too much on distant couplings for that to be given as a value. The higher magnons would be broadened by the electrons' spin flips.", "The response is on a k-mesh of 648 points, with a smearing of 0.1 eV.", "A metal's distant couplings converge slowly. In our test on 142 metals of up to 16 atoms, by the force theorem, a k-mesh 1.5 times as fine, with the couplings faded out by 36 Å, changed the mean-field temperature by a median 1%. It changed those stiffnesses and magnon speeds that we would give as values by a median 3%, and one in ten by over 14%, and it reversed the order's stability against small turns in 9 of the metals."]}, "run_times": {"this_property": ["r²SCAN single point (8 atoms, 98 k-points, spin-polarised, light settings): 19 s on 4 vCPUs (Intel Xeon).", "r²SCAN single point with exchange couplings (8 atoms, 648 k-points, spin-polarised): 14 min on 4 vCPUs (Intel Xeon).", "UppASD, classical Heisenberg Monte Carlo temperature scan with the model's ground state and spin waves (2 spins and 782 couplings per cell, supercells of some thousands of spins): 6.8 min on 2 vCPUs (AMD EPYC).", "Together these used 70 vCPU-minutes."]}}